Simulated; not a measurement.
{"formula": "Ag2ReCl6", "space_group": "R-3", "property": "band gap", "method": {"name": "HSE06, without phonons or spin–orbit coupling", "program": "dft", "known_error": "In our one test on a magnet of a 4d or 5d metal HSE06's gap was about 2 eV wider than the measured one, and in 44 magnetic insulators of 3d metals it missed by 0.7 eV on average."}, "notes": ["Whether the gap is direct is judged in the zone of the magnetic cell, which is twice as large as the crystal's primitive cell and folds its bands.", "Excitations within a partly filled d shell can absorb light far below this gap.", "Spin–orbit coupling, which is left out, may change this gap.", "The remaining notes are on the crystal's structure and ground state.", "The magnetic orders were compared without spin–orbit coupling, which is strong on Re, and can change which is lowest.", "r²SCAN+rVV10 can choose the wrong magnetic order, or give one to a crystal that really has none."], "caution": "The crystal's structure or ground state is in some doubt; see the notes after the results.", "values": {"band_gap_eV": 2.53, "gap_type": "indirect", "least_direct_gap_eV": 2.69, "band_gap_with_spin_orbit_eV": null}, "structure": {"cell": {"a": 6.497, "c": 16.615}, "sites": [["Ag", "6c", 0, 0, 0.2372], ["Re", "3a", 0, 0, 0], ["Cl", "18f", 0.0142, 0.399, 0.7485]], "relaxed_in": "r²SCAN+rVV10", "starting_structure": "a measured one from the Crystallography Open Database"}, "ground_state": {"method": "r²SCAN+rVV10", "program": "dft", "energy_above_hull_meV_per_atom": 0, "band_gap_eV": 1.46, "band_gap_with_spin_orbit_eV": 1.32, "magnetic_order": "antiferromagnetic"}, "notes_on_the_results": {"notes": ["HSE06 with spin–orbit coupling isn't set up here for magnets. The change that the coupling makes in r²SCAN+rVV10 would leave a gap of 2.39 eV, but what it does to this partly filled shell there needn't hold in HSE06.", "The remaining notes are on the crystal's structure and ground state.", "The crystal's relaxation moved far from the starting structure.", "In its magnetic order, a distortion strains the crystal by up to 0.4% and shifts atoms by up to 0.02 Å, which is averaged out in the structure that is given."]}, "run_times": {"this_property": ["HSE06 single point with band energies (18 atoms, 18 k-points, bands at 6 k-points, spin-polarised): 45 s on 16 vCPUs (AMD EPYC)."]}}